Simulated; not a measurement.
{"formula": "CaMg4Zn2", "space_group": "P4_2/mnm", "property": "Bader charges", "method": {"name": "r²SCAN, with Bader's analysis of an all-electron density by linearised augmented plane waves (LAPW), on the structure that was relaxed by PAW", "program": "The DFT code, after a first analysis in the DFT code", "known_error": "LAPW is used since a first analysis by PAW showed a very flat density between the atoms. There a small change of the density can create, remove or multiply the electrons outside the atoms, and the DFT code warns that even a small error or strain can change an atom's charge by over 1 e. We give no figure for LAPW's own error, and these values are for one functional, one volume and one k-mesh, and for its default basis. A larger basis can still change or remove a faint maximum."}, "notes": ["A Bader charge is not an oxidation state: in a salt it's usually smaller, and in an alloy it also counts how the atoms share the space.", "Our own script averages the atoms' charges, and gives any maximum of the density on a bond between two like atoms of a non-metal or metalloid to those atoms.", "Electrons between the atoms, as in an electride, count as an atom's unless the density has a maximum there."], "values": {"mean_charges_e": {"Ca": 1.38, "Mg": 1.09, "Zn": -2.87}, "mean_basin_volumes_Å3": {"Ca": 16.6, "Mg": 11.4, "Zn": 47.0}}, "structure": {"cell": {"a": 8.308, "c": 4.525}, "sites": [["Ca", "2a", 0, 0, 0], ["Mg", "8i", 0.1589, 0.5925, 0], ["Zn", "4f", 0.2819, 0.2819, 0]], "relaxed_in": "r²SCAN", "starting_structure": "a calculated one from the Alexandria database"}, "ground_state": {"method": "r²SCAN", "program": "dft", "energy_above_hull_meV_per_atom": 17, "magnetic_order": "none"}, "notes_on_the_results": {"notes": ["LAPW finds no maxima of the density that belong to no atom, but a small change of the density could create some.", "A run by PAW on the same build, with a cutoff of 700 eV, has no electrons outside the atoms, and the same charges within 0.02 e."]}, "run_times": {"this_property": ["r²SCAN single point with Bader charges (14 atoms, 300 k-points): 43 s on 4 vCPUs (AMD EPYC).", "r²SCAN all-electron LAPW single point with Bader charges (14 atoms, 300 k-points): 1.7 min on 4 vCPUs (Intel Xeon).", "r²SCAN single point with Bader charges (14 atoms, 300 k-points, 700 eV cutoff): 24 s on 4 vCPUs (Intel Xeon).", "Together these used 11 vCPU-minutes."]}}